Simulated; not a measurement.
{"formula": "CuBeGaSe3", "space_group": "Cm", "property": "refractive index and optical absorption", "method": {"name": "r²SCAN by independent particles, moved to HSE06's gap, without excitons, local fields, phonons or spin–orbit coupling", "program": "dft", "known_error": "In our tests on 54 crystals with direct gaps over 1.2 eV, it missed the refractive index measured below the gap by 3% on average, while Abbe numbers were about a quarter too high, and absorption near the edge was often only half the measured."}, "notes": ["The onsets share the error of HSE06's gap. In our tests on 80 compounds of Cu or Ag, HSE06 missed the measured gap by 0.35 eV on average, and was usually too narrow.", "The remaining notes are on the crystal's structure and ground state.", "r²SCAN puts Cu's and Ag's filled d levels too high, so such a compound's gap is typically 0.6 to 1.1 eV too narrow, and can close."], "caution": "Some of these results are doubtful; see the notes after them.", "structure": {"cell": {"a": 12.737, "b": 3.84, "c": 5.482, "beta": 115.42}, "sites": [["Cu", "2a", 0, 0, 0], ["Be", "2a", 0.3396, 0, 0.3417], ["Ga", "2a", 0.6694, 0, 0.683], ["Se", "2a", 0.1771, 0, 0.414], ["Se", "2a", 0.4933, 0, 0.7339], ["Se", "2a", 0.8373, 0, 0.1154]], "relaxed_in": "r²SCAN", "starting_structure": "a calculated one, made by putting other elements into a structure from the Materials Project or the Crystallography Open Database and relaxing it with the learned potential PET-OMat"}, "values": {"refractive_index_at_long_wavelengths": 2.64, "electronic_permittivity": 6.97, "refractive_index_at_589_nm": 2.92, "refractive_index_at_589_nm_by_polarisation": {"along b": 2.9, "at 51° from a": 2.9, "at 25° from c": 2.97}, "birefringence_at_long_wavelengths": 0.089, "birefringence_at_589_nm": 0.077, "abbe_number": null, "onset_of_direct_absorption_at_1_per_μm_eV": 2.07, "onset_above_band_gap_eV": 0.28, "onset_of_direct_absorption_at_10_per_μm_eV": 3.0, "direct_absorption_at_589_nm_per_μm": 1.1, "efficiency_of_an_ideal_solar_cell_0.5_μm_thick_by_direct_absorption_percent": 20.9}, "ground_state": {"method": "r²SCAN", "program": "dft", "energy_above_hull_meV_per_atom": 27, "magnetic_order": "none"}, "notes_on_the_results": {"notes": ["Every transition is moved up by 0.75 eV, which makes the least direct gap 1.80 eV, as in HSE06. That is also its band gap.", "The transition across r²SCAN's least direct gap, at Γ, is allowed: its Kane energy 2|p|²/m is 1.2 eV, as a mean over polarisations.", "Some polarisation reaches 1 per μm at 1.83 eV, and at 2.34 eV all of them do, a spread of 0.51 eV.", "Up to 9 eV, the mean ε₂, smoothed, has peaks of 6.0 at 4.1 eV and 10 at 7.6 eV.", "Light of 589 nm lies above the direct gap, so the index there is the real part of a complex one, which we haven't tested and which can change fast with the wavelength. The mean index rises by 0.1239 from 656 to 486 nm, for an Abbe number of 15.5, which doesn't count, since the crystal absorbs at or near those wavelengths.", "Sunlight (AM1.5G) offers 19.8 mA/cm² above the band gap of 1.79 eV, of which a film 500 nm thick on a mirror, with no reflection at its front, absorbs 15.3. With only the radiative loss of a perfect absorber with that gap, a film's efficiency would be 20.9%."]}, "run_times": {"this_property": ["HSE06 single point with band energies (6 atoms, 135 k-points, bands at 4 k-points): 2.1 min on 16 vCPUs (AMD EPYC).", "r²SCAN single point with independent-particle optics, 2 runs (6 atoms, 135 k-points): 10 s (1 k-point for the optics, 10 empty bands) and 2.9 min (24 empty bands) on 4 vCPUs (AMD EPYC).", "Together these used 45 vCPU-minutes."]}}